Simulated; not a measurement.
{"formula": "Sb", "space_group": "R-3m", "property": "relaxed structure and ground state", "method": {"name": "optB88-vdW", "program": "VASP 6.6.1", "in_general": "The crystal is relaxed with density functional theory in VASP, a plane-wave PAW code, using optB88-vdW, a nonlocal van der Waals functional, with spin. DFT starts from a learned potential's guess (PET-MAD or PET-OMat) where that lies near the starting structure, and from the starting structure too where the guess goes far. A few collinear magnetic orders are tried wherever a moment survives, and the relaxation keeps the starting symmetry unless such an order lowers it. All this is at 0 K, for perfectly ordered crystals, without zero-point energy, spin–orbit coupling or a Hubbard U. VASP gives the energies, forces and stresses, and our own optimiser moves the atoms and the cell, with the stress corrected for the finite cutoff."}, "values": {"volume_Å3_per_atom": 32.08, "density_g_per_cm3": 6.3, "formation_energy_eV_per_atom": 0.0, "band_gap_eV": 0.0, "magnetic_order": "none"}, "structure": {"cell": {"a": 4.386, "c": 11.555}, "sites": [["Sb", "6c", 0, 0, 0.2322]], "relaxed_in": "optB88-vdW", "starting_structure": "a measured one from the Crystallography Open Database", "before_relaxation": {"space_group": "R-3m", "cell": {"a": 4.308, "c": 11.274}, "sites": [["Sb", "6c", 0, 0, 0.2335]]}}, "measured": ["Measured at 299 K: a = 4.308 Å and c = 11.274 Å (Schiferl and Barrett, Journal of Applied Crystallography, 1969; COD 9009655). The relaxed volume is 6.2% larger. In the measured cell, the relaxed fractional coordinates put every atom within 0.02 Å of its measured place."], "notes_on_the_results": {"notes": ["Relaxed Sb: space group R-3m, 2 atoms in the primitive cell, 32.08 Å³ per atom, 6.30 g/cm³", "Neighbours: Sb has 6 Sb (3 at 2.95 and 3 at 3.45 Å) [octahedron, uneven bonds, angles 79 to 96°].", "The strongest bonds, judged by their lengths, form layers, and the shortest contact between those is Sb–Sb at 3.45 Å.", "Formation energy: 0.000 eV per atom, from rhombohedral Sb (space group R-3m).", "Magnetism: no moments survive from a start with parallel spins.", "Band gap (optB88-vdW): none, as the valence and conduction bands overlap, by at least 0.32 eV. The density of states at the Fermi level, averaged over about 0.1 eV, is 0.06 per eV per atom."]}, "run_times": {"this_calculation": ["VASP, optB88-vdW single point (2 atoms, 108 k-points, spin-polarised, light settings): 18 s on 16 vCPUs (AMD EPYC).", "The learned potential PET-OMat, finite-difference Hessian to precondition DFT's relaxation, 2 runs (2 atoms): 8 to 9 s each on 4 vCPUs (Intel Xeon).", "VASP, optB88-vdW relaxation, 2 runs (2 atoms, 4 steps): 79 s (162 k-points) and 99 s (7×7×7 k-mesh) on 16 vCPUs.", "VASP, optB88-vdW single point with band energies (2 atoms, 7×7×7 k-mesh, bands at 941 k-points): 90 s on 16 vCPUs (AMD EPYC).", "Together these used 77 vCPU-minutes."]}}